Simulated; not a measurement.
{"formula": "Cs3US4", "space_group": "P2/c", "property": "relaxed structure and formation energy", "method": {"name": "r²SCAN+rVV10", "program": "dft", "known_error": "On compounds of Pa to Cm in our tests, with or without rVV10, it missed over 50 measured formation enthalpies by 0.07 to 0.08 eV per atom and 147 volumes by 2.2% on average. Its competing phases and elements may have used any of our builds. Put on one zero, their energies agreed within 0.13 meV per atom in nine of ten, but about one magnetic run in fifty ended in another state."}, "notes": ["A learned potential took the relaxation's first steps, and DFT finished it. No distortion of lower symmetry was looked for, except any that an order of spins or orbitals brings, so the crystal may be unstable against one.", "The values with spin–orbit coupling rest on a further run, with no atom moved and the spins started along c. All the others leave it out. With Pa to Cm we haven't tested the coupling's effect on the formation energy against measurement, and it can differ much between functionals and between programs.", "The hull is built from a list of measured and predicted phases of these elements, in the same method. Most of those were relaxed by a learned potential and then loosely by DFT, which in a few left the potential's cell as it was.", "In our tests the cohesive energies of Th to Cm missed by up to 1 eV per atom.", "A label such as Cs1 counts that element's sites, in the structure's order.", "The formation energy is relative to bcc Cs, α-U and orthorhombic S₈.", "A partly filled 5f shell has several states in r²SCAN, and a calculation can end in one that is up to 0.1 eV per atom above the lowest, with another gap and another ranking of the magnetic orders.", "The moments on uranium are the spins alone, without the orbital moment, which opposes the spin and is usually as large or larger. The real moments on uranium, and their order, may be quite different, or they may vanish.", "Uranium has no stable isotope, so this crystal is radioactive.", "With spin–orbit coupling a gap in r²SCAN+rVV10 is usually too narrow, so it needn't be nearer the real one than the gap without.", "r²SCAN+rVV10 can choose the wrong magnetic order, or give one to a crystal that really has none."], "caution": "Some of these results are doubtful; see the notes after them.", "values": {"formation_energy_eV_per_atom": -1.606, "energy_above_hull_meV_per_atom": 0, "cohesive_energy_eV_per_atom": 4.19, "band_gap_eV": 1.24, "gap_is_direct": true, "least_direct_gap_eV": 1.24, "density_g_per_cm3": 4.59, "volume_Å3_per_atom": 34.57, "magnetic_order": "antiferromagnetic", "kind_of_order_is_decided_in_this_method": true, "net_moment_μB_per_formula_unit": 0.0, "formation_energy_with_spin_orbit_eV_per_atom": -1.618, "band_gap_with_spin_orbit_eV": 1.0, "dimensions_of_bonding": 3, "is_polar": false, "nearest_neighbours_Å": {"U–S": 2.56, "Cs–S": 3.29}, "neighbours": {"Cs1": "6 S (2 at 3.35, 2 at 3.36 and 2 at 3.74 Å)", "Cs2": "6 S (2 at 3.29, 2 at 3.94 and 2 at 4.09 Å, the nearest two 150° apart)", "Cs3": "6 S (4 at 3.42 and 2 at 3.44 Å)", "U": "6 S (2 at 2.56, 2 at 2.70 and 2 at 2.71 Å) [US₆ octahedron, angles 78 to 98°]", "S1": "1 U at 2.56 Å and 5 Cs (4 at 3.29 to 3.44 and 1 at 4.09 Å)", "S2": "2 U at 2.70 and 2.71 Å (102° apart) and 4 Cs at 3.36 to 3.94 Å"}, "lowest_mixture_of_other_formulas": [{"formula": "Cs4US5", "space_group": "P-1", "share_of_atoms": 0.625, "formation_energy_eV_per_atom": -1.517, "structure_is_by_analogy": true}, {"formula": "Cs2US3", "space_group": "C2/m", "share_of_atoms": 0.375, "formation_energy_eV_per_atom": -1.681, "structure_is_by_analogy": true}], "energy_above_that_mixture_meV_per_atom": -28}, "structure": {"cell": {"a": 8.395, "b": 9.422, "c": 7.362, "beta": 108.26}, "sites": [["Cs", "2e", 0, 0.1, 0.25], ["Cs", "2e", 0, 0.6131, 0.25], ["Cs", "2f", 0.5, 0.3951, 0.25], ["U", "2f", 0.5, 0.8915, 0.25], ["S", "4g", 0.2935, 0.2965, 0.563], ["S", "4g", 0.3292, 0.0945, 0.0067]], "relaxed_in": "r²SCAN+rVV10", "before_relaxation": {"source": "a guess, made by putting other elements into another crystal's structure, and relaxing or resizing it with learned potentials", "space_group": "P2/c", "cell": {"a": 8.486, "b": 9.556, "c": 7.489, "beta": 108.36}, "sites": [["Cs", "2e", 0, 0.1066, 0.25], ["Cs", "2e", 0, 0.6301, 0.25], ["Cs", "2f", 0.5, 0.3925, 0.25], ["U", "2f", 0.5, 0.8924, 0.25], ["S", "4g", 0.2995, 0.2957, 0.5645], ["S", "4g", 0.3295, 0.0919, 0.0046]]}}, "notes_on_the_results": {"notes": ["Through its 6 S, U shares edges with 2 U. That count leaves out Cs.", "Learned potentials relaxed some other structures of this formula and put them higher, and DFT didn't calculate them, so one may still be lower.", "The band gap is direct, at the zone-boundary point k = (0.5, 0.5, 0). r²SCAN puts the filled 5f levels of uranium too high and the empty ones too low, so the real gap may be much wider than r²SCAN's. Here k is in the reciprocal axes of the conventional cell."]}, "run_times": {"relaxation_and_ground_state": ["The learned potential PET-OMat, first guess at the structure, which DFT may not use (16 atoms): 11 s on 4 vCPUs (Intel Xeon).", "r²SCAN+rVV10 single point, 15 runs (spin-polarised): from 8 s (32 atoms, 12 k-points, light settings) to 56 s (16 atoms, 72 k-points) on 16 vCPUs, summing to 4.8 min.", "r²SCAN+rVV10 single point (16 atoms, 24 k-points, light settings): 19 s on 4 vCPUs (Intel Xeon).", "r²SCAN+rVV10 relaxation (16 atoms, 45 k-points, spin-polarised, 9 steps): 5.0 min on 16 vCPUs (Intel Xeon).", "r²SCAN+rVV10 single point with band energies, 3 runs (16 atoms, spin-polarised): from 31 s (16 k-points, bands at 12 k-points) to 3.1 min (72 k-points, bands at 52 k-points) on 16 vCPUs (Intel Xeon), summing to 4.7 min.", "r²SCAN+rVV10+SOC single point with band energies, 2 runs (16 atoms, 16 k-points): 31 s (bands at 12 k-points) and 48 s (with a search for the band edges over many further k-points) on 16 vCPUs (Intel Xeon).", "Together these used 4.3 vCPU-hours."]}}